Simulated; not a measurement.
{"formula": "MoNi2Pt5", "space_group": "Pbam", "property": "Bader charges", "method": {"name": "r²SCAN, with Bader's analysis of the density", "program": "our DFT code", "known_error": "In our tests on over 100 crystals, our DFT code's and VASP's mean charges of an element differed by 0.01 e in the median, and by about 0.3 e at most, in perchlorates, where our DFT code's match a calculation with all the electrons."}, "notes": ["Sites are numbered by element in the order of the structure's list, and are given only where an element's atoms differ by 0.05 e or more.", "A Bader charge is not an oxidation state: in a salt it's usually smaller, and in an alloy it also counts how the atoms share the space.", "Our own script averages the atoms' charges, and gives any maximum of the density on a bond between two like atoms of a non-metal or metalloid to those atoms.", "Electrons between the atoms, as in an electride, count as an atom's unless the density has a maximum there.", "The values leave out spin–orbit coupling."], "caution": "The crystal's structure or ground state is in some doubt; see the notes after the results.", "structure": {"cell": {"a": 5.432, "b": 10.91, "c": 3.834}, "sites": [["Mo", "2a", 0, 0, 0], ["Ni", "4h", 0.2483, 0.1215, 0.5], ["Pt", "2c", 0, 0.5, 0], ["Pt", "4g", 0.0089, 0.2426, 0], ["Pt", "4h", 0.2455, 0.8806, 0.5]], "relaxed_in": "r²SCAN", "starting_structure": "a calculated one from the Alexandria database"}, "values": {"mean_charges_e": {"Mo": 1.21, "Ni": 0.33, "Pt": -0.37}, "charges_of_unlike_sites_e": {"Pt1": -0.41, "Pt2": -0.33, "Pt3": -0.4}, "mean_basin_volumes_Å3": {"Mo": 12.1, "Ni": 10.2, "Pt": 16.2}}, "ground_state": {"method": "r²SCAN", "program": "our DFT code", "energy_above_hull_meV_per_atom": 60, "magnetic_order": "antiferromagnetic"}, "notes_on_the_results": {"notes": ["The remaining notes are on the crystal's structure and ground state.", "Only some starts reach its moments, and DFT often gives such a metal moments that the real one lacks, so this one's may not be real."]}, "run_times": {"this_property": ["Our DFT code, r²SCAN single point with Bader charges (32 atoms, 210 k-points, spin-polarised): 2.8 min on 16 vCPUs (Intel Xeon)."]}}